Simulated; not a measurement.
{"formula": "UCo5", "space_group": "R-3m", "property": "plasma frequency and Fermi velocity", "method": {"name": "r²SCAN", "program": "The DFT code and BoltzTraP2 26.3.1", "known_error": "In our tests on 28 metals, its plasma frequencies missed the measured ones by 13% in the median and were mostly too high, most of all in the magnets Fe and FeSn, at 1.7 and 2.6 times the measured."}, "notes": ["BoltzTraP2 interpolated the bands from 713 irreducible k-points. The sums over the Fermi surface are at 300 K, without spin–orbit coupling. The plasma frequency is Drude's, unscreened. All electrons are taken to have one mean free path λ, which isn't calculated. Correlations that make electrons heavier are left out.", "In reality an actinide's 5f bands are much changed by spin–orbit coupling and by correlation, which are left out, so these figures are only a rough guide wherever those bands reach the Fermi level.", "These are the figures of the magnetic order that is given, and can change much with that order.", "The remaining notes are on the crystal's structure and ground state.", "r²SCAN puts the magnetic metals Cr, Fe and Co too low in energy beside many of their compounds, so one that has been made can seem unstable, most of all where that element is among its competing phases.", "A partly filled 5f shell has several states in r²SCAN, and a calculation can end in one that is up to 0.1 eV per atom above the lowest, with another gap and another ranking of the magnetic orders. In our tests, r²SCAN's volumes for metals with moments on uranium ran from 4% too small to 7% too large.", "DFT can miss strong correlation in the 5f bands of uranium, so the real states at the Fermi level may be quite different.", "r²SCAN can give a metal moments that are too large, or that the real one lacks, and can choose the wrong order."], "caution": "The crystal's structure or ground state is in some doubt; see the notes after the results.", "structure": {"cell": {"a": 4.747, "c": 36.324}, "sites": [["U", "3a", 0, 0, 0], ["U", "6c", 0, 0, 0.1006], ["Co", "6c", 0, 0, 0.2207], ["Co", "6c", 0, 0, 0.3337], ["Co", "6c", 0, 0, 0.4656], ["Co", "9d", 0.5, 0, 0.5], ["Co", "18h", 0.1647, 0.8353, 0.3902]], "relaxed_in": "r²SCAN", "starting_structure": "a calculated one from the Materials Project"}, "values": {"plasma_frequency_eV": 2.42, "rms_fermi_velocity_1e5_m_per_s": 1.9, "resistivity_times_mean_free_path_1e-16_ohm_m2": 21.2, "lowest_plasma_frequency_eV": 1.88, "highest_plasma_frequency_eV": 2.66, "resistivity_times_mean_free_path_along_best_axis_1e-16_ohm_m2": 17.8, "resistivity_times_mean_free_path_along_worst_axis_1e-16_ohm_m2": 34.2, "spin_polarisation_of_current_percent": 58}, "ground_state": {"method": "r²SCAN", "program": "dft", "energy_above_hull_meV_per_atom": 35, "magnetic_order": "ferrimagnetic"}, "notes_on_the_results": {"notes": ["The plasma frequency is 2.66 eV in the ab plane and 1.88 along c, with a root mean square of 2.42.", "The resistivity times λ is 17.8 × 10⁻¹⁶ Ω m² in the ab plane and 34.2 along c, with a harmonic mean of 21.2.", "The mean plasma frequency is 2.16 eV for the majority spin and 1.11 eV for the minority spin, which add in squares. In these sums the two spins have 0.16 and 0.66 states per eV and atom, with root-mean-square velocities of 3.77 and 0.97 × 10⁵ m/s. With one relaxation time, the current's spin polarisation is 58%, in favour of the majority spin.", "The remaining notes are on the crystal's structure and ground state.", "Learned potentials relaxed some other structures of this formula and put them higher, and DFT didn't calculate them, so one may still be lower.", "The ground state's moments on uranium are the spins alone, without the orbital moments that spin–orbit coupling brings. The real moments on uranium, and their order, may be quite different, and in many such metals they vanish."]}, "run_times": {"this_property": ["r²SCAN single point with band energies, 13 runs (18 atoms, 432 k-points, spin-polarised): from 41 s (bands at 48 k-points) to 82 s (bands at 160 k-points) on 16 vCPUs (AMD EPYC), summing to 14 min.", "BoltzTraP2, band interpolation and Boltzmann transport, 4 runs (18 atoms): from 6 s (25 bands, 48 irreducible k-points) to 12 s (26 bands, 713 irreducible k-points) on 4 vCPUs (AMD EPYC), summing to 32 s.", "Together these used 3.7 vCPU-hours."]}}